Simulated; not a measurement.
{"property": "core-level binding energies and their shifts (XPS)", "surface": "bare Ti(0001)", "species": "What this step leaves on the surface.", "step": "Dissociative adsorption, on bare Ti(0001): H₂O dissociates at a bond to H", "equation": "H₂O → OH* + H*", "notation": "A star marks what is bound to the surface.", "molecules": ["H₂O, water"], "structure_from": "r²SCAN+rVV10 in our DFT code relaxed it, after a search with a learned potential. In that functional the step's energy is -3.95 eV, where a negative one is downhill. That doesn't show that the step occurs, and the product may have lower forms.", "series": ["Core levels after a step on several surfaces: H₂O dissociates at a bond to H, changing the surface", "Core levels after a step on bare Ti(0001): HY dissociates at a bond to H, changing the molecule HY"], "slab": "The slab was cut from the bulk crystal, with 4 atomic layers. The lowest 2 are held at the bulk's places. Here its cell has 64 Ti, O and 2 H in all, on 1.19 nm², which makes 0.84 of the added species per nm². This slab's lowest state is magnetic in r²SCAN+rVV10, and more weakly so in RPBE, which wasn't checked against a measurement.", "definition": "A binding energy is the energy that takes one electron out of that atom's core shell, with the other electrons relaxed and the nuclei held, as in the main line of an X-ray photoelectron spectrum (XPS). It counts from the Fermi level. For a shift from a gas, the clean face's work function is added. A shift is this line less the other, so that a positive one is a higher binding energy. Its initial-state part is the change in the depth of the shell's Kohn–Sham level without a hole, and its final-state part is the rest, which is negative where the hole is better screened. Satellites, multiplets and vibrations are left out.", "method": "Plane-wave PAW DFT in VASP 6.6.1, in r²SCAN, RPBE and PBEsol, all on that one structure, with a cutoff of 450 eV, real-space projectors, Gaussian smearing of 0.15 eV, a Γ-centred 3×3 mesh, and the Coulomb kernel cut off across the vacuum. The PAW files are Ti_sv, O and H. Each energy is the difference of two self-consistent total energies, with and without the hole (ΔSCF). The hole is spherical and has no spin, and the rest of the core is frozen. The runs have no spin. The electron goes to the Fermi level. Our own classical correction, for a charge and its mirror image with the calculated dipole, takes out the repulsion of the hole's periodic images. Charges are Bader's, from critic2, and count the hole's own. They're only a rough guide to a shift, since a hole makes its atom's basin swell, and the border between two atoms of one element moves easily. So a species' gain of Bader electrons overstates what the hole draws from the slab, most of all where its atom is bonded to the surface. A bond here is a distance within about 0.4 Å of the sum of two covalent radii.", "scale": "The calculation gives only differences, so each functional is made to match one measured line of each element, which no shift depends on: O 1s at 539.9 eV in H2O gas (as given by Ozaki et al., 2016); Ti 2p3/2 at 453.8 eV from the Fermi level in titanium (as given by the X-Ray Data Booklet).", "known_errors": "Our lab check was on faces of metals, clean and with atoms or small molecules. r²SCAN missed 19 measured shifts of the substrate's own top atoms by 0.07 eV on average, or 20% of their mean size (RPBE by 0.06 eV and PBEsol by 0.06 eV), and by 0.1 at most, and had the right sign in 15 of the 15 of 0.2 eV or more. It missed 34 binding energies by 0.20 eV on average, or 0.05% (RPBE by 0.26 eV and PBEsol by 0.27 eV), and by 0.7 at most. In a change of those from one species or surface to another it missed by 0.29 eV, or 23% of the changes' mean size. That met our own marks. It had no case like this one, with such a species on this sort of substrate, so these values' errors may be larger. On the molecules by which we chose the PAW files, r²SCAN's shifts differed on average from those of all-electron PySCF, whose whole core relaxes, by 0.03 eV for O (2%; 8 molecules; 0.05 eV in the final-state part alone) and 0.09 eV for Ti (3%; 3 molecules; 0.10 eV in the final-state part alone). In tests on Al, Cu or Ru, a line moved by 0.02 eV on average and 0.07 at most with the holes twice as far apart, at the same coverage (6 holes, in PBEsol); by 0.01 eV on average and 0.02 at most with a finer k-mesh (6 holes, in PBEsol); by 0.04 eV on average and 0.14 at most with a cutoff of 600 eV and exact projectors (6 holes, in r²SCAN). At the top of a tall species the holes' distance moved one by 0.11 eV. No thicker slab of a metal was tested. No shift of a surface species from a free molecule was checked against measurements, and such a one also has the error of the face's vacuum level. The lines are for this coverage, and include the field of the species in the other cells. In three PBEsol tests outside metals, a quarter of the coverage moved a line by 0.14 to 0.37 eV, or 14 to 27% of the species' change to the vacuum level. A line also depends on its structure: bonds 0.02 Å shorter moved one molecule's Hf 4f by 0.22 eV.", "substrate": {"about": "Its own lines are of a hole in a supercell of 96 atoms of the bulk crystal, at the slab's calculated lattice. The scales' crystals have lattices of their own, so even a pure metal's line can differ a little from the one that sets its scale.", "binding_energy_eV": {"Ti 2p3/2": {"r²SCAN": 453.73, "RPBE": 453.73, "PBEsol": 453.73}}, "clean_face's_work_function_eV": {"r²SCAN": 4.56, "RPBE": 4.31, "PBEsol": 4.49}, "work_function_with_the_species_in_r²SCAN_eV": 4.17}, "lines": [{"line": "O 1s", "atom": "O1", "which_is": "O in OH, bonded to H, and to 3 Ti of the surface", "atoms_like_it_with_itself": 1, "bond_lengths_ang": {"H": [0.96], "surface Ti": [2.09, 2.09, 2.1]}, "height_over_the_clean_face's_outermost_heavy_atom_ang": 1.3, "binding_energy_eV": {"r²SCAN": 532.83, "RPBE": 532.71, "PBEsol": 532.84}, "shifts": [{"from": "free H2O's O bonded to 2 H", "eV": {"r²SCAN": -2.51, "RPBE": -2.88, "PBEsol": -2.57}, "initial-state_part_in_r²SCAN_eV": 2.2, "final-state_part_in_r²SCAN_eV": -4.71}], "in_r²SCAN": {"bader_charge_without_and_with_the_hole_e": [-1.42, -0.99], "species'_gain_of_bader_electrons_with_the_hole": 0.41, "correction_for_the_hole's_images_already_included_eV": 0.0}}, {"line": "Ti 2p3/2", "atom": "Ti2", "which_is": "surface Ti bonded to H and 9 Ti, and to O of the species", "atoms_like_it_with_itself": 1, "bond_lengths_ang": {"H": [1.98], "Ti": "2.80 to 2.98", "species O": [2.1]}, "height_over_the_clean_face's_outermost_heavy_atom_ang": 0.1, "binding_energy_eV": {"r²SCAN": 453.89, "RPBE": 453.9, "PBEsol": 453.89}, "shifts": [{"from": "the substrate's own line", "eV": {"r²SCAN": 0.16, "RPBE": 0.16, "PBEsol": 0.16}, "initial-state_part_in_r²SCAN_eV": 0.31, "final-state_part_in_r²SCAN_eV": -0.15}], "in_r²SCAN": {"bader_charge_without_and_with_the_hole_e": [0.32, -0.27], "correction_for_the_hole's_images_already_included_eV": 0.0}}, {"line": "Ti 2p3/2", "atom": "Ti3", "which_is": "surface Ti bonded to H and 9 Ti", "atoms_like_it_with_itself": 2, "bond_lengths_ang": {"H": [1.98], "Ti": "2.76 to 2.98"}, "height_over_the_clean_face's_outermost_heavy_atom_ang": 0.0, "binding_energy_eV": {"r²SCAN": 453.73, "RPBE": 453.74, "PBEsol": 453.74}, "shifts": [{"from": "the substrate's own line", "eV": {"r²SCAN": 0.0, "RPBE": 0.01, "PBEsol": 0.0}, "initial-state_part_in_r²SCAN_eV": 0.15, "final-state_part_in_r²SCAN_eV": -0.15}], "in_r²SCAN": {"bader_charge_without_and_with_the_hole_e": [0.0, -0.56], "correction_for_the_hole's_images_already_included_eV": 0.0}}, {"line": "Ti 2p3/2", "atom": "Ti4", "which_is": "surface Ti bonded to 9 Ti, and to O of the species", "atoms_like_it_with_itself": 2, "bond_lengths_ang": {"Ti": "2.78 to 2.98", "species O": [2.09]}, "height_over_the_clean_face's_outermost_heavy_atom_ang": 0.0, "binding_energy_eV": {"r²SCAN": 453.81, "RPBE": 453.82, "PBEsol": 453.82}, "shifts": [{"from": "the substrate's own line", "eV": {"r²SCAN": 0.08, "RPBE": 0.08, "PBEsol": 0.08}, "initial-state_part_in_r²SCAN_eV": 0.24, "final-state_part_in_r²SCAN_eV": -0.16}], "in_r²SCAN": {"bader_charge_without_and_with_the_hole_e": [0.09, -0.51], "correction_for_the_hole's_images_already_included_eV": 0.0}}], "agreement_of_the_functionals": {"shifts_whose_sign_they_agree_on": 2, "shifts_whose_sign_they_disagree_on": 0, "other_shifts_within_0.1_eV_of_zero_in_one_or_more": 2, "their_mean_span": "0.09 eV, or 14% of the shifts' mean size"}, "clean_face's_top_atoms'_binding_energies_in_r²SCAN_eV": ["Ti bonded to 9 Ti, 0.0 Å deep: 453.67", "Ti bonded to 12 Ti, 2.2 Å deep: 453.67"], "structure": {"about": "In Å, with z along the outward normal. The atoms with lines are numbered, and the rest of the species and the slab's nearest atoms follow.", "cell_ang": [[11.71, 0.0, 0.0], [-5.855, 10.141, 0.0], [0.0, 0.0, 20.0]], "atoms": ["O1 0.00 0.00 0.00", "Ti2 1.49 0.85 -1.21", "Ti3 2.98 -1.65 -1.30", "Ti4 0.00 -1.68 -1.24", "H 0.01 -0.02 0.96", "H 2.95 -0.01 -0.18", "Ti -1.44 0.88 -1.23", "Ti 1.47 -0.83 -3.45", "Ti 4.42 -0.82 -3.49", "Ti -1.45 -0.81 -3.46", "Ti 0.00 -3.34 -3.49", "Ti 2.95 -3.35 -3.50", "Ti 2.92 1.69 -3.47", "Ti 0.02 1.69 -3.46", "Ti 4.37 0.86 -1.25", "Ti 5.87 -1.67 -1.29", "Ti -1.44 -4.20 -1.29", "Ti 1.48 -4.19 -1.31", "Ti 4.40 -4.20 -1.28", "Ti 2.94 3.40 -1.31", "Ti -2.96 -1.69 -1.34", "Ti 0.02 3.43 -1.35"]}, "run_times": ["the ground state of a slab in VASP, in PBEsol and then RPBE and then r²SCAN (67 atoms): 3,182 s on 16 vCPUs (Intel Xeon).", "a core hole of a slab in VASP, in PBEsol and then RPBE and then r²SCAN, 4 runs (67 atoms): 4,629 to 5,159 s each on 16 vCPUs (AMD EPYC, Intel Xeon)."]}